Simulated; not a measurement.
{"formula": "CuPtAsSe2", "space_group": "Cmc2_1", "property": "optical response and colour of a metal", "method": {"name": "r²SCAN", "program": "dft", "known_error": "In our tests on 21 metals, its reflectance near 633 nm missed the measured one by 4 percentage points in the median, but by 19 to 28 in copper, TiN and AuAl₂, and in an earlier test by 38 in VN."}, "notes": ["The spectrum is that of independent particles, without local fields or spin–orbit coupling. The free electrons' damping isn't calculated, but taken as 0.1 eV. The transitions between bands are smeared by 0.1 eV, and their lifetimes, which would smooth peaks and dips, are left out.", "A reflectance is a flat surface's at normal incidence, and the colour is that of its mirror reflection in daylight. They and ε are means over polarisations. The film is free-standing and has that mean ε, and the sunlight is AM1.5G. The sphere is far smaller than the wavelength, and a value for a range is a mean over photon energy.", "r²SCAN puts the filled d bands of Cu too high, so any transitions from them begin too low, in a true metal by some tenths of an eV.", "The remaining notes are on the crystal's structure and ground state.", "r²SCAN puts Cu's and Ag's filled d levels too high, so such a compound's gap is typically 0.6 to 1.1 eV too narrow, and can close."], "caution": "Some of these results are doubtful; see the notes after them.", "structure": {"cell": {"a": 3.889, "b": 16.488, "c": 6.072}, "sites": [["Cu", "4a", 0, 0.0508, 0], ["Pt", "4a", 0, 0.3192, 0.0122], ["As", "4a", 0, 0.2648, 0.3952], ["Se", "4a", 0, 0.0849, 0.623], ["Se", "4a", 0, 0.3831, 0.6349]], "relaxed_in": "r²SCAN", "starting_structure": "a calculated one, made by putting other elements into a structure from the Materials Project or the Crystallography Open Database and relaxing it with the learned potential PET-OMat"}, "values": {"unscreened_plasma_energy_of_free_electrons_eV": null, "polarisation_of_plasmon_and_onset": "none, as they are those of the mean ε", "lowest_plasmon_eV": null, "interband_onset_eV": null, "reflectance_percent": {"450 nm": 42, "550 nm": 45, "633 nm": 47, "650 nm": 48}, "permittivity_at_633_nm": {"ε1": 8.7, "ε2": 18}, "interband_ε2": {"0.5 eV": 4.9, "0.75 eV": 12, "1 eV": 19, "1.25 eV": 17, "1.5 eV": 18, "2 eV": 18, "3 eV": 12, "5 eV": 8.2}, "colour_CIELAB": {"L*": 73, "a*": -1, "b*": 3, "C*": 3}, "sunlight_absorbed_by_an_opaque_piece_percent": 54, "daylight_through_a_10_nm_film_percent": 26, "width_of_hyperbolic_range_eV": 0.0, "absorption_of_a_small_sphere_in_water_um2_per_um3": {"400 to 700 nm": 13, "700 to 1350 nm": 3.7}, "mean_interband_ε2_from_800_to_2500_nm": 15}, "ground_state": {"method": "r²SCAN", "program": "dft", "energy_above_hull_meV_per_atom": 0, "magnetic_order": "none"}, "notes_on_the_results": {"notes": ["In this method it is a semimetal, whose few free carriers depend on how the Fermi level is smeared. Their plasma energy comes out about 1.3 eV (1.5 along a, 1.0 along b and 1.2 along c), which is too rough to count as a value, and the plasmon gets none either.", "Up to 8 eV, the mean ε₂ of the transitions between bands has a local peak of 20 at 1.1 eV. It is already over 1 at 0.3 eV, the lowest energy that is looked at, so no onset is given.", "The absorption of a small sphere of it in water has no strong, clear peak between 0.5 and 5 eV, but rises to 44 μm² per μm³ by 5 eV. The sphere's plasmon needs ε₁ near −3.5 and a small ε₂.", "From 7.09 eV to 8 eV, the highest that is looked at, ε₁ is negative for one polarisation and positive for another, and that is the widest of several such stretches. But to count as hyperbolic it has to be larger in size than ε₂ in both, and no such range is 0.05 eV wide. Within that stretch it comes nearest at 7.72 eV, where ε is 0.38 + 5.4i along a, −0.33 + 5.9i along b and −0.39 + 5.6i along c."]}, "run_times": {"this_property": ["r²SCAN single point with independent-particle optics (10 atoms, 360 k-points, 180-point k-mesh for the optics, 152 bands, k·p interpolation between the k-points): 2.6 min on 4 vCPUs (AMD EPYC)."]}}